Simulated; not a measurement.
{"formula": "BaAg2SnTeS3", "space_group": "P1", "property": "infrared spectrum", "method": {"name": "r²SCAN+rVV10, from the harmonic vibrations at Γ and the Born charges, with the response to a field in r²SCAN", "program": "dft", "known_error": "In our tests of r²SCAN on 200 measured infrared and Raman lines of 41 crystals, half of the frequencies were within 1.6% and nine in ten within 7%, soft ones worst, but no intensity was compared with a measurement."}, "notes": ["By symmetry, the optical modes are 21A, seen in both Raman and infrared spectra.", "Only a few kinds of bond are examined in naming a mode's motion, so it may also stretch others.", "The lines are at their harmonic, transverse frequencies. Stability away from Γ wasn't calculated. Intensities are areas, averaged over directions and for a mole of the formula as it's written. A relative one has the largest as 100. Only the main shares of the kinetic energy are given.", "The values leave out spin–orbit coupling.", "The remaining notes are on the crystal's structure and ground state.", "r²SCAN+rVV10 puts Cu's and Ag's filled d levels too high, so such a compound's gap is typically 0.6 to 1.1 eV too narrow, and can close."], "values": {"infrared_active_lines": 21, "strongest_line_cm-1": 347, "its_intensity_km_per_mol": 314, "total_intensity_km_per_mol": 1895, "highest_polar_longitudinal_frequency_cm-1": 364, "lines": [{"frequency_cm-1": 26, "symmetry": "A", "relative_intensity": 9, "raman_active": true, "kinetic_energy": "Ag 83%"}, {"frequency_cm-1": 41, "symmetry": "A", "relative_intensity": 3, "raman_active": true, "kinetic_energy": "Ag 44%, Ba 31%, Te 15%"}, {"frequency_cm-1": 47, "symmetry": "A", "relative_intensity": 5, "raman_active": true, "kinetic_energy": "Ag 44%, Ba 35%"}, {"frequency_cm-1": 54, "symmetry": "A", "relative_intensity": 1, "raman_active": true, "kinetic_energy": "Ag 54%, Te 17%, Ba 16%"}, {"frequency_cm-1": 63, "symmetry": "A", "relative_intensity": 11, "raman_active": true, "kinetic_energy": "Ag 63%, Ba 25%"}, {"frequency_cm-1": 72, "symmetry": "A", "relative_intensity": 9, "raman_active": true, "kinetic_energy": "Ag 55%, Ba 23%"}, {"frequency_cm-1": 76, "symmetry": "A", "relative_intensity": 1, "raman_active": true, "kinetic_energy": "Ag 52%, Sn 17%"}, {"frequency_cm-1": 87, "symmetry": "A", "relative_intensity": 9, "raman_active": true, "kinetic_energy": "Sn 43%, Ba 27%"}, {"frequency_cm-1": 108, "symmetry": "A", "relative_intensity": 4, "raman_active": true, "kinetic_energy": "Sn 46%, Ag 17%"}, {"frequency_cm-1": 115, "symmetry": "A", "relative_intensity": 21, "raman_active": true, "kinetic_energy": "Te 48%, Ba 42%"}, {"frequency_cm-1": 128, "symmetry": "A", "relative_intensity": 31, "raman_active": true, "kinetic_energy": "S 82%"}, {"frequency_cm-1": 147, "symmetry": "A", "relative_intensity": 43, "raman_active": true, "kinetic_energy": "S 88%"}, {"frequency_cm-1": 157, "symmetry": "A", "relative_intensity": 7, "raman_active": true, "kinetic_energy": "Ag 39%, Te 37%, S 21%"}, {"frequency_cm-1": 170, "symmetry": "A", "relative_intensity": 43, "raman_active": true, "kinetic_energy": "S 85%"}, {"frequency_cm-1": 181, "symmetry": "A", "relative_intensity": 33, "raman_active": true, "kinetic_energy": "S 82%", "motion": "stretches Ag–S"}, {"frequency_cm-1": 186, "symmetry": "A", "relative_intensity": 44, "raman_active": true, "kinetic_energy": "Sn 39%, Te 38%, S 21%"}, {"frequency_cm-1": 211, "symmetry": "A", "relative_intensity": 60, "raman_active": true, "kinetic_energy": "S 70%, Ag 20%", "motion": "stretches Ag–S"}, {"frequency_cm-1": 270, "symmetry": "A", "relative_intensity": 51, "raman_active": true, "kinetic_energy": "S 81%, Ag 16%", "motion": "stretches Ag–S"}, {"frequency_cm-1": 329, "symmetry": "A", "relative_intensity": 38, "raman_active": true, "kinetic_energy": "S 93%", "motion": "stretches Sn–S"}, {"frequency_cm-1": 343, "symmetry": "A", "relative_intensity": 79, "raman_active": true, "kinetic_energy": "S 80%, Sn 20%", "motion": "stretches Sn–S"}, {"frequency_cm-1": 347, "symmetry": "A", "relative_intensity": 100, "raman_active": true, "kinetic_energy": "S 80%, Sn 19%", "motion": "stretches Sn–S"}]}, "structure": {"cell": {"a": 6.389, "b": 6.461, "c": 6.669, "alpha": 112.55, "beta": 114.4, "gamma": 99.25}, "sites": [["Ag", "1a", 0, 0, 0], ["Ag", "1a", 0.3959, 0.3337, 0.018], ["Ba", "1a", 0.2113, 0.6538, 0.5408], ["Sn", "1a", 0.661, 0.1116, 0.4729], ["Te", "1a", 0.0372, 0.5102, 0.9189], ["S", "1a", 0.2908, 0.143, 0.4709], ["S", "1a", 0.6545, 0.1035, 0.1055], ["S", "1a", 0.7195, 0.7677, 0.5132]], "relaxed_in": "r²SCAN+rVV10", "starting_structure": "a calculated one from the Open Quantum Materials Database"}, "ground_state": {"method": "r²SCAN+rVV10", "program": "dft", "energy_above_hull_meV_per_atom": 56, "magnetic_order": "none"}, "notes_on_the_results": {"notes": ["The Born charges, as means over directions and each element's atoms, are 1.07 for Ag, 2.82 for Ba, 3.09 for Sn, −1.53 for Te and −2.17 for S. A line's dipole needn't follow from the mean Born charges, since their principal values run from 0.37 to 1.56 for Ag, from −2.02 to −1.11 for Te and from −2.83 to −1.52 for S."]}, "run_times": {"this_property": ["r²SCAN+rVV10 finite-difference Γ-point phonons with their ground state, 2 runs (8 atoms): 5.6 min (5×5×5 k-mesh) and 7.1 min (448 k-points) on 16 vCPUs.", "r²SCAN DFPT permittivity and Born charges with their ground state (8 atoms, 5×5×5 k-mesh, further k-points of its own for the field's response): 69 s on 16 vCPUs (Intel Xeon).", "Together these used 3.7 vCPU-hours."]}}